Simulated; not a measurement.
{"formula": "Ba2PdCuP2", "space_group": "P-6m2", "property": "electric field gradients and quadrupole couplings", "method": {"name": "r²SCAN", "program": "dft", "known_error": "In our tests on 74 crystals, 83 quadrupole couplings of various elements lay typically 10% from the measured ones, and within 25% four times in five, though small ones can be far off."}, "notes": ["The gradients are for atoms at rest. Vzz is the tensor's principal value of largest size. A coupling is the size of eQVzz/h, for the isotope's tabulated quadrupole moment Q (Stone, IAEA, INDC(NDS)-0833, 2021). A site's number counts its element's sites in the structure's order."], "caution": "Some of these results are doubtful; see the notes after them.", "values": {"sites": {"Ba": {"Vzz_1e21_V_per_m2": -10.2, "asymmetry": 0.0, "isotope": "137Ba", "quadrupole_coupling_size_MHz": 58.2, "highest_NQR_line_MHz": 29.1}, "Pd": {"Vzz_1e21_V_per_m2": null}, "Cu": {"Vzz_1e21_V_per_m2": 10.3, "asymmetry": 0.0, "Vzz_axis": "along c", "isotope": "63Cu", "quadrupole_coupling_size_MHz": 54.9, "highest_NQR_line_MHz": 27.4}, "P1": {"Vzz_1e21_V_per_m2": -3.93, "asymmetry": 0.0}, "P2": {"Vzz_1e21_V_per_m2": -5.65, "asymmetry": 0.0}}}, "structure": {"cell": {"a": 4.203, "c": 9.38}, "sites": [["Ba", "2g", 0, 0, 0.2497], ["Pd", "1c", "1/3", "2/3", 0], ["Cu", "1f", "2/3", "1/3", 0.5], ["P", "1d", "1/3", "2/3", 0.5], ["P", "1e", "2/3", "1/3", 0]], "relaxed_in": "r²SCAN", "starting_structure": "a calculated one from the Open Quantum Materials Database"}, "ground_state": {"method": "r²SCAN", "program": "dft", "energy_above_hull_meV_per_atom": 11, "magnetic_order": "none"}, "notes_on_the_results": {"notes": ["In 10²¹ V/m², Vzz comes out as +10.6 (asymmetry 0.00) at Pd. That isn't given as a value, since it's what is left of large parts that cancel, on which our codes have disagreed.", "By Löwdin's projections, Cu's d orbitals hold 9.74 electrons, and dxy + dx²−y² − (dxz + dyz)/2 − dz² is −0.04, with z along the axis of Vzz. These counts move charge from anions to cations, so they compare only between sites with like neighbours, and to about 0.03 electron. A positive imbalance makes Vzz more positive, but uneven p orbitals, which aren't counted, often outweigh it.", "At Ba, P1 and P2, a coarser mesh of k-points may change the gradient by up to a quarter, or by 0.04 × 10²¹ V/m² where it is small."]}, "run_times": {"this_property": ["r²SCAN single point with electric field gradients, 2 runs (6 atoms): 23 s (1,575 k-points) and 39 s (3,267 k-points) on 4 vCPUs (AMD EPYC).", "r²SCAN single point (6 atoms, 864 k-points): 24 s on 4 vCPUs (AMD EPYC).", "Together these used 5.7 vCPU-minutes."]}}